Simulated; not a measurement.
{"formula": "CaCuP2O7", "space_group": "P2_1/c", "property": "the electronic and static permittivities, Born charges and optical vibrations at Γ", "method": {"name": "the dielectric response, starting from the crystal as relaxed in r²SCAN+D3", "program": "our DFT code", "run_in": "r²SCAN+D3, with HSE06's ε∞", "as_run": ["Our DFT code calculated the vibrations at Γ and the Born charges in r²SCAN+D3, from the forces and the Berry phases with atoms moved, for the relaxed crystal, in its magnetic order. Perturbation theory here doesn't take that functional with spin, so the electronic permittivity is HSE06's, on the same structure. In our tests HSE06's electronic permittivity was 5% below the measured one in MnO, and 7 to 25% below PBEsol+U's in four oxides."], "by_quantity": ["birefringence: HSE06, on the structure from r²SCAN+D3, of the electrons alone, at long wavelengths; in size", "electronic permittivity: HSE06, on the structure from r²SCAN+D3", "refractive index: HSE06, on the structure from r²SCAN+D3, of the electrons alone, at long wavelengths"], "in_general": "Perturbation theory gives the electronic permittivity and, except in most magnets, the Born charges. Where it can't take the ground state's functional, another stands in. Harmonic vibrations give the ions' part. Against measurements, r²SCAN's electronic permittivity was typically 5% off (HSE06's 2%), at worst 31% high or 66% low, and the top frequency 3%. Across 120 crystals, r²SCAN's static permittivity was typically 4% off below 20, and 21% above. Our DFT code gives the electrons' response and force constants. A repeat uses VASP. Our own scripts take slopes where runs give only forces or Berry phases, impose symmetry and sum rules, find the modes, and apply Gonze and Lee's formulas."}, "notes": ["Our DFT code calculated the vibrations at Γ and the Born charges in r²SCAN+D3, from the forces and the Berry phases with atoms moved, for the relaxed crystal, in its magnetic order. Perturbation theory here doesn't take that functional with spin, so the electronic permittivity is HSE06's, on the same structure. In our tests HSE06's electronic permittivity was 5% below the measured one in MnO, and 7 to 25% below PBEsol+U's in four oxides."], "values": {"electronic_permittivity": "2.85 (in HSE06, on the structure from r²SCAN+D3)", "static_permittivity": 7.5, "refractive_index": "1.69 (in HSE06, on the structure from r²SCAN+D3)", "birefringence": "0.059 (in HSE06, on the structure from r²SCAN+D3)", "lowest_optical_vibration_at_Γ_in_cm⁻¹": "78 (in r²SCAN+D3)", "highest_vibration_at_Γ_without_the_longitudinal_shift_in_cm⁻¹": "1207 (in r²SCAN+D3)", "highest_vibration_at_Γ_with_the_longitudinal_shift_in_cm⁻¹": 1224}, "structure": {"cell": {"a": 5.205, "b": 8.001, "c": 13.184, "beta": 112.02}, "sites": [["Ca", "4e", 0.0106, 0.1773, 0.2228], ["Cu", "4e", 0.3156, 0.6397, 0.6111], ["P", "4e", 0.3267, 0.2004, 0.014], ["P", "4e", 0.4073, 0.0279, 0.6625], ["O", "4e", 0.1164, 0.181, 0.8999], ["O", "4e", 0.1725, 0.0431, 0.7028], ["O", "4e", 0.2516, 0.1026, 0.0995], ["O", "4e", 0.3066, 0.1055, 0.5425], ["O", "4e", 0.3333, 0.6246, 0.767], ["O", "4e", 0.3707, 0.6651, 0.4708], ["O", "4e", 0.4977, 0.6497, 0.1539]], "relaxed_in": "r²SCAN+D3", "starting_structure": "a measured one from the Crystallography Open Database"}, "notes_on_the_results": {"notes": ["Electronic permittivity ε∞, with the ions held: 2.92 along b, and from 2.73 to 2.92 in the plane of a and c, with a mean of 2.85. Well below the gap and above the vibrations, the mean gives a refractive index of 1.690, and the birefringence is 0.059.", "Born charges in e, as means over directions, with their range over an element's sites: Ca +2.57, Cu +2.05, P +3.62 to +3.69, O −1.83 to −1.63.", "Static permittivity, with the ions free and the cell held: 7.83 along b, and from 7.04 to 7.72 in the plane of a and c, with a mean of 7.53. Of the 4.68 that the ions add to the mean, 0.84 comes from the vibration at 187 cm⁻¹ (kinetic energy 59% Ca and 30% O). The lowest vibration that adds 0.1 or more is at 117 cm⁻¹ (44% Ca, 42% O and 11% Cu), and adds 0.23. The polar vibrations' mean frequency, weighted by what each adds and taken over inverse squares, is 216 cm⁻¹.", "Optical vibrations at Γ, without the longitudinal shift, run from 78 to 1207 cm⁻¹, and number 129. The lowest one's kinetic energy is 38% O, 24% Cu, 20% Ca and 18% P, and the highest one's 57% O and 43% P. With the field that a long polar wave brings, the highest frequency in any direction is 1224 cm⁻¹.", "For comparison, the crystal was relaxed again and calculated wholly in PBEsol, with a U of 7 eV on Cu, without dispersion forces. Its volume there is 1.7% larger. That gives a mean electronic permittivity of 3.25 and a static one of 8.44, with the lowest vibration at 77 cm⁻¹."]}, "run_times": {"this_calculation": ["Our DFT code, r²SCAN+D3 finite-difference Γ-point phonons with their ground state (44 atoms, 30 k-points, spin-polarised): 1.8 h on 16 vCPUs (AMD EPYC).", "Our DFT code, r²SCAN+D3 single point with Berry-phase polarisation, 67 runs (44 atoms, 72 k-points, spin-polarised): 3.7 to 16 min each on 16 vCPUs, summing to 7.4 h.", "Our DFT code, HSE06 single point (44 atoms, 12 k-points, spin-polarised): 3.2 min on 16 vCPUs (AMD EPYC).", "Our DFT code, HSE06 DFPT permittivity and Born charges with their ground state (44 atoms, 12 k-points, spin-polarised): 30 min on 32 vCPUs (AMD EPYC).", "Our DFT code, PBEsol+U single point, 3 runs (44 atoms, spin-polarised): from 11 s (24 k-points) to 40 s (72 k-points) on 16 vCPUs (AMD EPYC), summing to 63 s.", "Our DFT code, PBEsol+U search for the lowest filling of the orbitals (44 atoms, 6 k-points, spin-polarised, light settings): 59 s on 4 vCPUs (Intel Xeon).", "Our DFT code, PBEsol+U relaxation (44 atoms, 24 k-points, spin-polarised, 7 steps): 44 s on 16 vCPUs (Intel Xeon).", "Our DFT code, PBEsol+U single point with band energies, 3 runs (44 atoms, 72 k-points, spin-polarised): from 95 s (bands at 79 k-points) to 1.9 min (bands at 24 k-points) on 16 vCPUs, summing to 5.2 min.", "Our DFT code, PBEsol+U DFPT Γ-point phonons, permittivity and Born charges with their ground state (44 atoms, 30 k-points, 48-point k-mesh for the field's response in a reduced basis, spin-polarised): 4.2 h on 16 vCPUs (Intel Xeon).", "Together these used 233 vCPU-hours."]}}